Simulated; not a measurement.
{"formula": "Li3PmSm2Te6", "space_group": "C2/m", "property": "band gap", "method": {"name": "HSE06, without phonons or spin–orbit coupling, but for the values that name the coupling", "program": "our DFT code", "known_error": "In our tests on six semiconductors with 4f electrons in the core, HSE06's gap was narrower than the measured one, mostly an edge of absorption, by 0.35 eV on average and by up to 0.6."}, "notes": ["HSE06's band edges were sought on its k-mesh, at points where the ground state's bands lie at or near their edges, and where its own levels pointed to a narrower gap. So a place that symmetry doesn't fix is usually taken from those bands, and is only rough.", "Real 4f levels can lie within the gap, and absorb light below it.", "Coordinates of k are in the reciprocal axes of the conventional cell.", "The remaining notes are on the crystal's structure and ground state.", "Pm and Sm are calculated as trivalent, with their 4f electrons held in the core, so those moments and levels are left out. Their PAW files are pslibrary's, regenerated with an added f projector that was set by agreement with VASP.", "Sm's empty 4f level may really lie below the conduction band, and narrow the gap.", "The ground state's values with spin–orbit coupling are our DFT code's without it, plus the changes that VASP finds in r²SCAN, since our DFT code can't add it with our PAW files that hold 4f electrons in the core."], "caution": "The crystal's structure or ground state is in some doubt; see the notes after the results.", "structure": {"cell": {"a": 7.614, "b": 13.19, "c": 7.486, "beta": 109.76}, "sites": [["Li", "2a", 0, 0, 0], ["Li", "4g", 0, 0.3335, 0], ["Pm", "2d", 0, 0.5, 0.5], ["Sm", "4h", 0, 0.1666, 0.5], ["Te", "4i", 0.2516, 0, 0.7599], ["Te", "8j", 0.2463, 0.1674, 0.2404]], "relaxed_in": "r²SCAN+rVV10", "starting_structure": "a calculated one from the Alexandria database"}, "values": {"band_gap_eV": 1.36, "gap_type": "indirect", "valence_top_at": "Γ", "conduction_bottom_at": "zone-boundary point k = (0.5, 0.5, −0.5)", "least_direct_gap_eV": 2.07, "least_direct_gap_at": "near k = (0.46, 0.52, −0.49)", "band_gap_with_spin_orbit_eV": 1.11, "least_direct_gap_with_spin_orbit_eV": 1.99}, "ground_state": {"method": "r²SCAN+rVV10", "program": "our DFT code", "energy_above_hull_meV_per_atom": 0, "band_gap_eV": 1.05, "band_gap_with_spin_orbit_eV": 0.8, "magnetic_order_without_4f_moments": "none"}, "notes_on_the_results": {"notes": ["The gap with spin–orbit coupling is HSE06's, less the 0.25 eV that the coupling takes from the gap in VASP's r²SCAN on this structure. That is only an estimate, and may be too wide, since VASP's band edges weren't searched for. The least direct gap with it is estimated in the same way. The coupling can't be added in our DFT code, since our PAW files with 4f electrons in the core are only scalar-relativistic.", "The remaining notes are on the crystal's structure and ground state.", "The ground state's band edges weren't searched for again with spin–orbit coupling, so its gap with that may be too wide."]}, "run_times": {"this_property": ["Our DFT code, HSE06 single point with band energies (12 atoms, 36 k-points, bands at 3 k-points): 3.5 min on 16 vCPUs (Intel Xeon)."]}}